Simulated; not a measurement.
{"formula": "Na2Ta4O11", "space_group": "R-3c", "property": "surface energy and band edges", "of": {"face": "(1 0 -1 4)", "terminations": ["2 O, with Ta2O at 0.72 Å beneath it as cut", "O, with Na at 0.42 Å beneath it as cut"]}, "method": {"name": "r²SCAN on a slab, with HSE06 for the band edges that are marked so", "program": "dft", "known_error": "In our tests on ten faces, ionisation energies were on average 0.4 eV off in HSE06 and 0.8 in r²SCAN, and up to 1.1 and 1.7 too low (MgO), and seven faces' affinities 0.3 and 0.4 eV off on average, and up to 0.9 and 1.2; the surface energy is untested."}, "notes": ["The cut breaks 11.4 Ta–O (1.96 to 2.02 Å) and 9.1 Na–O (2.45 to 2.72 Å) bonds per nm², for the two new faces together.", "The slab's two sides differ, so its energy and stress are their means, and any pair of numbers is in the order of the terminations.", "The slab is bare and stoichiometric. A learned potential (PET-OMat) chose its cut and starting positions, from which r²SCAN relaxed it, with its middle held. A reconstruction may have been missed.", "The remaining notes are on the crystal's structure and ground state.", "In a wide-gap oxide of Ti, V, Nb, Ta, Mo or W, the gap in r²SCAN is typically 0 to 15% below the measured edge of absorption, by our tests.", "With spin–orbit coupling a gap in r²SCAN is usually too narrow, so it needn't be nearer the real one than the gap without."], "caution": "Some of these results are doubtful; see the notes after them.", "structure": {"cell": {"a": 6.212, "c": 36.685}, "sites": [["Na", "12c", 0, 0, 0.1655], ["Ta", "6b", 0, 0, 0], ["Ta", "18e", 0.3633, 0, 0.25], ["O", "12c", 0, 0, 0.0939], ["O", "18e", 0.752, 0, 0.25], ["O", "36f", 0.0319, 0.2775, 0.5307]], "relaxed_in": "r²SCAN", "starting_structure": "a measured one from the Crystallography Open Database", "slab": {"atoms": 170, "thickness_A": 23.2, "surface_cell": {"a": 6.21, "b": 14.18, "gamma": 90.0}}}, "values": {"mean_surface_energy_J_per_m2": 1.19, "ionisation_energy_eV": [7.83, 7.61], "electron_affinity_eV": [3.82, 3.6], "ionisation_energy_hse06_eV": [8.58, 8.39], "electron_affinity_hse06_eV": [3.53, 3.34], "mean_tensile_surface_stress_averaged_over_directions_N_per_m": 1.7, "outer_atoms_move_out_from_slab_middle_A": [{"O": {"least": 0.22, "greatest": 0.55}}, {"O": 0.66}]}, "ground_state": {"method": "r²SCAN", "program": "dft", "energy_above_hull_meV_per_atom": 0, "magnetic_order": "none"}, "notes_on_the_results": {"notes": ["Relaxing moves O atoms by up to 1.6 Å, so the values are of a face that has rearranged, and may no longer end as it was cut.", "The values leave out spin–orbit coupling, which takes the crystal's gap from 4.01 to 3.88 eV, and can move both band edges.", "The remaining notes are on the crystal's structure and ground state.", "The ground state's band edges weren't searched for again with spin–orbit coupling, so its gap with that may be too wide."]}, "run_times": {"this_property": ["The learned potential PET-OMat, first guess at the structure, which DFT may not use (34 atoms): 9 s on 4 vCPUs (Intel Xeon).", "The learned potential PET-OMat, screening and relaxations of candidate slabs, 5 runs: from 2.6 min (at most 128 atoms, 1 face) to 11 min (at most 128 atoms, 7 faces) on 16 vCPUs (AMD EPYC), summing to 31 min.", "r²SCAN relaxation in a fixed cell, 6 runs (cell with vacuum): from 33 s (68 atoms, 6 k-points, 7 steps) to 4.0 min (170 atoms, 6 k-points, 10 steps) on 16 vCPUs, summing to 9.6 min.", "r²SCAN single point, 17 runs: from 16 s (136 atoms, 2 k-points, cell with vacuum) to 4.8 min (170 atoms, 8 k-points, cell with vacuum) on 16 vCPUs, summing to 22 min.", "r²SCAN single point, 4 runs (34 atoms): from 26 s (32 k-points) to 1.8 min (48 k-points) on 4 vCPUs (Intel Xeon), summing to 4.2 min.", "r²SCAN single point with band energies, 3 runs (cell with vacuum): from 80 s (102 atoms, 8 k-points, bands at 17 k-points) to 3.0 min (170 atoms, 8 k-points, bands at 14 k-points) on 16 vCPUs (AMD EPYC), summing to 6.9 min.", "r²SCAN single point with band energies, 2 runs (34 atoms, bands at 1 k-point): 8 s (16 k-points) and 21 s (25 k-points) on 4 vCPUs (Intel Xeon).", "HSE06 single point, 4 runs: from 16 s (34 atoms, 16 k-points) to 2.8 min (68 atoms, 2 k-points, cell with vacuum) on 16 vCPUs, summing to 6.0 min.", "Together these used 21 vCPU-hours.", "These runs were for 5 cuts of its faces together."]}}